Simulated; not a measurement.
{"formula": "BaCo4Sb2O12", "space_group": "I4/m", "property": "phonon spectrum", "method": {"name": "harmonic phonons by finite displacements in r²SCAN+U", "program": "The DFT code for the forces and phonopy 4.13 for the interpolation, with our own scripts for the force constants and sums", "known_error": "In our tests of r²SCAN on insulators without moments, the highest optical frequency at Γ, without any longitudinal shift, was typically 1.3% from the measured one (91 crystals) and the entropy at 298 K 1.2% (62), with nine in ten within about 6 and 4%, but one soft polar mode was 30% too low."}, "notes": ["The force constants are from frozen waves at 4 distinct wavevectors, on a superlattice that is at least 16 Å across.", "The LO–TO splitting is from Born charges and ε∞ found by perturbation theory with r²SCAN+U.", "The optical frequencies at Γ are without the shift of the longitudinal modes.", "The sums over the modes are given whether or not the crystal survives to each temperature, and leave out anharmonicity and thermal expansion.", "An instability between the calculated wavevectors could be missed, as could a weak one to a uniform strain.", "The Debye temperature is that of a Debye spectrum with the same mean frequency, and can lie far from the usual one, which rests on the sound waves.", "Wavevectors q are in the reciprocal axes of the conventional cell.", "The values leave out spin–orbit coupling.", "The remaining notes are on the crystal's structure and ground state.", "In a compound of low-spin Fe, Co or Ni without moments, the gap in r²SCAN+U can be too wide as well as too narrow."], "caution": "Some of these results are doubtful; see the notes after them.", "values": {"has_imaginary_modes": false, "highest_frequency_cm-1": 810, "optical_frequencies_at_gamma_cm-1": [70, 83, 83, 94, 94, 99, 126, 152, 154, 157, 178, 178, 180, 182, 192, 195, 195, 198, 204, 213, 213, 216, 227, 227, 247, 252, 252, 270, 272, 272, 285, 289, 294, 294, 318, 319, 319, 325, 325, 325, 329, 337, 346, 346, 359, 365, 365, 365, 396, 398, 404, 470, 473, 473, 480, 483, 487, 488, 492, 492, 492, 493, 493, 499, 512, 520, 520, 530, 539, 540, 540, 540, 540, 545, 545, 553, 559, 573, 573, 576, 576, 578, 593, 593, 595, 601, 603, 613, 616, 616, 620, 620, 624, 630, 630, 637, 637, 653, 657, 722, 735, 737, 737, 740, 747, 752, 752, 758, 773, 773, 804], "highest_longitudinal_frequency_at_gamma_cm-1": 807, "frequencies_at_zone_boundary_cm-1": {"q = (1/2, 1/2, 0)": [57, 63, 74, 74, 83, 94, 99, 99, 114, 132, 140, 146, 158, 160, 163, 163, 177, 182, 194, 198, 203, 205, 212, 219, 220, 228, 245, 249, 252, 256, 271, 278, 278, 280, 290, 302, 304, 306, 311, 316, 317, 318, 324, 334, 342, 344, 344, 347, 371, 373, 385, 392, 401, 405, 473, 473, 477, 477, 481, 483, 485, 489, 493, 494, 496, 497, 503, 506, 516, 521, 527, 531, 537, 539, 542, 546, 548, 549, 567, 567, 572, 573, 579, 580, 586, 592, 593, 594, 603, 604, 606, 610, 618, 624, 625, 628, 632, 638, 639, 642, 660, 660, 722, 736, 737, 741, 743, 746, 750, 752, 759, 773, 800, 810], "q = (0, 0, 1)": [64, 77, 77, 90, 91, 93, 93, 106, 114, 114, 149, 149, 164, 164, 165, 170, 180, 186, 199, 199, 202, 202, 212, 216, 226, 241, 241, 250, 258, 258, 263, 263, 273, 276, 276, 292, 296, 296, 306, 310, 310, 322, 336, 339, 347, 347, 363, 366, 373, 373, 376, 387, 400, 400, 473, 474, 475, 475, 486, 486, 491, 491, 491, 492, 492, 499, 504, 504, 514, 520, 524, 532, 532, 541, 541, 541, 550, 550, 550, 550, 574, 580, 582, 592, 592, 593, 593, 594, 594, 602, 608, 608, 612, 626, 626, 627, 627, 635, 637, 647, 661, 666, 724, 737, 739, 739, 745, 745, 750, 752, 759, 777, 801, 801], "q = (1/2, 0, 1/2)": [69, 70, 79, 83, 89, 96, 106, 110, 112, 112, 142, 146, 160, 161, 167, 170, 180, 182, 195, 201, 207, 212, 219, 230, 235, 237, 238, 245, 256, 261, 263, 267, 269, 275, 286, 288, 289, 296, 298, 301, 311, 314, 317, 322, 335, 338, 357, 361, 384, 387, 392, 394, 400, 400, 476, 477, 477, 479, 483, 484, 490, 494, 498, 498, 500, 501, 506, 511, 515, 516, 535, 535, 536, 537, 540, 546, 548, 549, 550, 552, 552, 562, 583, 587, 590, 592, 593, 606, 607, 608, 612, 613, 618, 620, 626, 629, 629, 631, 638, 640, 662, 666, 730, 731, 739, 742, 742, 743, 747, 755, 772, 782, 787, 788]}, "dispersion_cm-1": {"(ζ, 0, 0)": {"ζ = 0": [0, 0, 0, 70, 83, 83, 94, 99, 109, 126, 152, 154, 157, 178, 178, 180, 182, 192, "…", 752, 752, 759, 773, 804, 807], "ζ = 1/2*": [50, 55, 74, 81, 86, 88, 91, 99, 106, 132, 137, 150, 155, 163, 169, "…", 753, 759, 775, 803, 804], "ζ = 1": [64, 77, 77, 90, 91, 93, 93, 106, 114, 114, 149, 149, 164, 164, 165, 170, 180, 186, 199, 199, 202, 202, "…", 750, 752, 759, 777, 801, 801]}, "(ζ, ζ, 0)": {"ζ = 0": [0, 0, 0, 70, 83, 83, 94, 99, 109, 126, 152, 154, 157, 178, 178, 180, 182, 192, "…", 752, 752, 759, 773, 804, 807], "ζ = 1/4*": [25, 43, 72, 73, 82, 83, 89, 99, 108, 137, 139, 154, 158, 164, 167, "…", 752, 759, 773, 801, 809], "ζ = 1/2": [57, 63, 74, 74, 83, 95, 99, 99, 114, 132, 140, 146, 158, 160, 163, "…", 752, 759, 773, 800, 810]}, "(0, 0, ζ)": {"ζ = 0": [0, 0, 0, 77, 83, 83, 94, 94, 99, 126, 152, 154, 157, 178, 178, 180, 182, 192, 195, 195, 198, "…", 752, 752, 758, 759, 773, 773, 804], "ζ = 1/2*": [63, 63, 73, 90, 90, 96, 104, 104, 116, 130, 144, 149, 149, 157, 161, 168, 188, 192, 192, 203, 203, "…", 748, 748, 749, 770, 784, 784, 786], "ζ = 1": [64, 77, 77, 90, 91, 93, 93, 106, 114, 114, 149, 149, 164, 164, 165, 170, 180, 186, 199, 199, 202, 202, "…", 750, 752, 759, 777, 801, 801]}}, "density_of_states": {"bin_width_cm-1": 50, "percent_of_modes": [0, 6, 4, 7, 7, 9, 7, 6, 1, 10, 11, 9, 11, 2, 6, 4, 1]}, "mean_frequency_cm-1": 427, "mean_frequency_by_element_cm-1": {"Ba": 89, "Co": 350, "Sb": 243, "O": 511}, "debye_temperature_of_the_mean_frequency_K": 819, "widest_gap_cm-1": 65, "branch_groups": [{"branches": 54, "range_cm-1": [0, 405], "kinetic_energy_percent": {"O": 34, "Co": 34, "Sb": 20, "Ba": 11}}, {"branches": 48, "range_cm-1": [470, 690], "kinetic_energy_percent": {"O": 88, "Co": 11}}, {"branches": 12, "range_cm-1": [722, 810], "kinetic_energy_percent": {"O": 94}}], "zero_point_energy_meV_per_atom": 79.4, "vibrational_free_energy_meV_per_atom": {"50 K": 79, "100 K": 78, "200 K": 72, "298 K": 59, "600 K": -13, "1000 K": -163}, "vibrational_entropy_J_per_K_mol_atoms": {"50 K": 0.9, "100 K": 3.3, "200 K": 9.4, "298 K": 15.5, "600 K": 29.7, "1000 K": 41.6}, "isochoric_heat_capacity_J_per_K_mol_atoms": {"50 K": 1.9, "100 K": 5.6, "200 K": 12.7, "298 K": 17.4, "600 K": 22.5, "1000 K": 24.0}, "isochoric_specific_heat_at_298_K_J_per_g_K": 0.408, "mean_on_site_force_constant_N_per_m": {"Ba": 73, "Co": 497, "Sb": 580, "O": 275}, "rms_displacement_along_one_axis_at_298_K_Å": null, "rms_displacement_along_one_axis_at_0_K_Å": null, "rms_displacement_by_axis_at_298_K_Å": null}, "structure": {"cell": {"a": 9.834, "c": 8.823}, "sites": [["Ba", "4e", 0, 0, 0.2115], ["Co", "16i", 0.1522, 0.3292, 0.1662], ["Sb", "8h", 0.1601, 0.6463, 0], ["O", "8h", 0.1486, 0.1983, 0], ["O", "8h", 0.1594, 0.4492, 0], ["O", "16i", 0.0402, 0.6708, 0.1741], ["O", "16i", 0.1554, 0.2006, 0.332]], "relaxed_in": "r²SCAN+U (U = 2.3 eV on Co)", "starting_structure": "a guess, made by putting other elements into another crystal's structure, and relaxing or resizing it with learned potentials"}, "ground_state": {"method": "r²SCAN+U", "program": "dft", "energy_above_hull_meV_per_atom": 7, "magnetic_order": "none"}, "notes_on_the_results": {"notes": ["No mode is imaginary at the wavevectors that were calculated. Between them the interpolation dips to 4i cm⁻¹ in a few modes, which is probably its own error.", "The zone's boundary is listed only where a wave doubles the cell. The softest mode there has 35% of its kinetic energy on O, 32% on Sb and 31% on Co, and moves the atoms mostly perpendicular to c. O moves furthest.", "The displacements are unsettled and may be far off, and the sums at 50 to 200 K are less sure than the rest, since they rest on the longest waves, which the interpolation makes too soft.", "The dispersion's lines are in the reciprocal axes of the conventional cell, and run from Γ up to the wave that doubles the primitive cell. A point with * is interpolated, which is least sure for the lowest branches, and can make a real mode imaginary. At ζ = 0 the longitudinal modes have their shift for that direction. Here the interpolation may well make the lowest modes too soft. Only the lowest and the highest modes are listed, and … stands for the rest."]}, "run_times": {"this_property": ["r²SCAN+U single point, 139 runs: from 24 s (38 atoms, 4×4×4 k-mesh) to 3.4 min (76 atoms, 32 k-points) on 16 vCPUs, summing to 3.7 h.", "r²SCAN+U DFPT permittivity and Born charges with their ground state (38 atoms, 32 k-points, further k-points of its own for the field's response): 78 s on 16 vCPUs (Intel Xeon).", "phonopy, phonon spectrum and thermal properties from given force constants (38 atoms): 20 s on 4 vCPUs (Intel Xeon).", "phonopy, phonon density of states from given force constants (38 atoms): 4 s on 4 vCPUs (Intel Xeon).", "phonopy, phonon dispersion from given force constants (38 atoms): 3 s on 4 vCPUs (Intel Xeon).", "Together these used 59 vCPU-hours."]}}